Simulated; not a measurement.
{"material": "P2₁3 PdGa(100) on P6/mmm YGa₂(0001)", "family": "joints between two conductors", "design": {"substrate": "YGa2", "film": "PdGa", "fit": 1}, "method": "One abrupt interface between two stoichiometric slabs in vacuum, at 0 K, with the film strained to the substrate. Indices are on the axes of each space group's standard setting. Each crystal was relaxed beforehand in r²SCAN+rVV10 in VASP. The learned potential PET-MAD ranked its faces and endings, and with D3 chose the arrangement, and but for magnetic metals and some other magnets set the film's thinning and inner displacements and each slab's far face, which DFT holds as they are. r²SCAN+rVV10 in our DFT code (PAW, 480 eV, dipole correction) relaxed up to 6 Å on each side of the interface, and the same atoms of each slab alone, for up to three pairs of endings. The values are those of the pair with the highest work of separation less the cost of its two cuts, which is the potential's less what the bare slabs gain in DFT.", "check_against_measurements": {"summary": "The works were compared with published values for 30 pairs. The 6 pairs of solid elements, whose values rest on estimated surface energies, were 0.27 J/m² off (root mean square), but the 24 of a metal on a carbide, nitride or boride, mostly measured as liquid drops and then raised by 28% (the median by which the solid metals' calculated surface energies exceed their liquids' measured surface tensions), were 1.3 J/m² too high on average, and their differences hardly beat predicting none (1.15 against 1.26 J/m²). The work functions of 41 faces, nearly all of elements, were 0.31 eV off, and 0.11 eV too low on average. Works between other compounds, and the distance, are unchecked. About a fifth of the library was added after this comparison: most of its magnets, ordered alloys and semimetals, every crystal of over 24 atoms, and those with Pr, Nd or a noble gas.", "properties": {"work of separation": {"bar": "missed, with an error in a change of 1.18 J/m², against a bar of 0.45 and 1.44 for predicting no change", "least_change_taken_as_resolved": "1.45 J/m²"}, "contact potential": {"bar": "missed, with an error in a change of 0.41 eV, against a bar of 0.30 and 0.82 for predicting no change", "least_change_taken_as_resolved": "0.45 eV"}}}, "warnings": ["Nothing tests how far the two crystals would react in time, or whether this interface could be grown. Other faces, endings or oxygen contents can give very different values."], "substrate": {"formula": "YGa2", "space_group": "P6/mmm", "lattice_lengths_A": [4.164, 4.164, 4.111], "face": "(0001)", "cells_in_the_ending": 1, "outer_planes_before_relaxing": "Y, Ga₂ at 2.1 Å", "on_the_relaxed_bare_face": "each element's outermost atom lies at a depth of 0.0 Å for Y and 1.8 Å for Ga", "bare_work_function_eV": 3.71}, "film": {"formula": "PdGa", "space_group": "P2_13", "lattice_lengths_A": [4.889, 4.889, 4.889], "face": "(100)", "cells_in_the_ending": 1, "outer_planes_before_relaxing": "PdGa, PdGa at 1.0 Å, PdGa at 2.5 Å", "on_the_relaxed_bare_face": "each element's outermost atom lies at a depth of 0.0 Å for Ga and 0.0 Å for Pd", "note": "The lattice lengths are the unstrained crystal's, and the bare levels the strained film's.", "bare_work_function_eV": 4.61}, "fit": "3 cells of PdGa(100) on 5 of YGa₂(0001), with [011] along [1-100], in 75.1 Å² and 105 atoms; the film is strained by +4.3% and +0.4% in the plane and −2.0% along its normal", "values": {"work_of_separation_J_per_m2": 2.81, "shortest_distance_across_A": 2.69, "contact_potential_eV": 0.9}, "standard_errors": {}, "definitions": {"work_of_separation_J_per_m2": "The energy to part the interface into two relaxed slabs, with the film still strained.", "shortest_distance_across_A": "The shortest distance between an atom of the substrate and one of the film.", "contact_potential_eV": "The film's work function less the substrate's, on the bare faces that join."}, "search": ["the learned potential PET-MAD, with D3's dispersion, relaxed 32 placings of 2 pairs of endings, and has a work of separation of 2.90 J/m² for this one", "YGa₂ ends, before relaxing and in one cell of its face, in Y, Ga₂ at 2.1 Å", "PdGa ends, before relaxing and in one cell of its face, in PdGa, PdGa at 1.0 Å, PdGa at 2.5 Å", "PdGa is chiral, and the search may have laid it in either hand"], "other_endings": ["in the same DFT with YGa₂ ending in Ga₂, Y at 2.1 Å, which ranks 0.77 J/m² behind: contact potential +0.24 eV and work of separation 2.04 J/m², with a bare work function of 4.37 eV for YGa₂ and Pd–Ga nearest across (its joined cell's furthest atom, of Ga, moved 0.54 Å)"], "bonding": "shortest distance across 2.69 Å (Pd–Y, the film's atom first); contacts within 1.17 times their covalent radii and 0.7 Å of both atoms' shortest: Pd–Y 13.3 per nm² at 2.69–3.51 Å, Ga–Y 14.7 per nm² at 2.85–3.46 Å", "structure": {"cell_A": [[0.0, 7.212, 0.0], [-10.41, -3.606, 0.0], [0.0, 0.0, 35.84]], "symbols": "Ga Ga Y Ga Ga Y Ga Ga Y Ga Ga Y Ga Ga Y Ga Ga Y Ga Ga Y Ga Ga Y Ga Ga Y Ga Ga Y Ga Ga Y Ga Ga Y Ga Ga Y Ga Ga Y Ga Ga Y Pd Ga Ga Pd Pd Ga Ga Pd Pd Ga Ga Pd Pd Ga Ga Pd Pd Ga Ga Pd Pd Ga Ga Pd Pd Ga Ga Pd Pd Ga Ga Pd Pd Ga Ga Pd Pd Ga Ga Pd Pd Ga Ga Pd Pd Ga Ga Pd Pd Ga Ga Pd Pd Ga Ga Pd Pd Ga Ga Pd", "substrate_atoms": 45, "positions_from_the_learned_potential_A": [[-8.33, 2.4, 6.79], [-6.25, 1.2, 6.78], [-8.33, -0.0, 8.6], [-8.33, 2.4, 10.65], [-6.25, 1.2, 10.64], [-8.32, -0.01, 12.68], [-8.35, 2.39, 15.01], [-6.28, 1.19, 14.61], [-8.28, -0.1, 16.85], [-4.17, 2.4, 6.79], [-2.09, 1.2, 6.78], [-4.16, -0.0, 8.6], [-4.16, 2.4, 10.65], [-2.08, 1.2, 10.64], [-4.19, 0.01, 12.64], [-4.18, 2.4, 14.78], [-2.08, 1.22, 14.5], [-4.07, -0.05, 16.61], [-6.25, -1.21, 6.79], [-4.17, 4.8, 6.78], [-6.25, 3.6, 8.6], [-6.25, -1.2, 10.65], [-4.16, 4.81, 10.64], [-6.27, 3.6, 12.67], [-6.25, -1.22, 14.84], [-4.16, 4.81, 14.55], [-6.19, 3.55, 16.8], [-0.0, 2.4, 6.79], [-8.33, -2.41, 6.78], [-0.0, 7.21, 8.6], [-0.0, 2.4, 10.65], [-8.33, -2.4, 10.64], [-10.38, 3.61, 12.67], [-10.41, -1.17, 14.9], [-8.34, -2.43, 14.61], [-0.12, 0.18, 16.83], [-2.09, 6.01, 6.79], [-0.0, 4.8, 6.78], [-2.08, 3.6, 8.6], [-2.08, 6.01, 10.65], [-0.0, 4.81, 10.64], [-2.07, 3.61, 12.64], [-2.05, 6.02, 14.77], [-10.39, 1.21, 14.53], [-2.15, 3.68, 16.64], [-0.51, 0.4, 29.0], [-2.82, -0.72, 29.06], [-2.29, 2.18, 28.42], [-4.65, 1.05, 28.21], [-3.65, 5.72, 26.74], [-1.19, 6.8, 26.72], [-5.3, 0.26, 25.89], [-2.92, 1.34, 25.81], [-0.46, 0.31, 24.43], [-2.93, -0.85, 24.37], [-2.27, 2.14, 23.51], [-4.66, 1.06, 23.47], [-3.63, 5.63, 21.99], [-1.25, -0.42, 22.04], [-5.35, 0.2, 21.2], [-2.94, 1.31, 21.14], [-0.44, 0.33, 19.78], [-3.0, -0.86, 19.48], [-2.33, 1.71, 18.71], [-4.82, 1.18, 18.91], [-7.45, 0.4, 29.0], [-9.76, -0.72, 29.06], [-9.23, 2.18, 28.42], [-1.18, 4.66, 28.21], [-0.18, 2.11, 26.74], [-8.13, -0.42, 26.72], [-1.83, 3.86, 25.89], [-9.86, 1.34, 25.81], [-7.4, 0.31, 24.43], [-9.87, -0.85, 24.37], [-9.22, 2.12, 23.52], [-1.21, 4.62, 23.43], [-0.2, 2.12, 22.0], [-8.21, -0.41, 22.01], [-1.85, 3.85, 20.99], [-9.83, 1.35, 21.13], [-7.47, 0.35, 19.72], [-10.06, -0.81, 19.3], [-8.99, 2.2, 18.77], [-1.01, 4.93, 18.76], [-3.98, 4.01, 29.0], [-6.29, 2.89, 29.06], [-5.76, -1.43, 28.42], [-8.12, -2.56, 28.21], [-7.12, 2.11, 26.74], [-4.66, 3.19, 26.72], [-8.77, 3.86, 25.89], [-6.39, 4.95, 25.81], [-3.93, 3.92, 24.43], [-6.4, 2.76, 24.37], [-5.72, -1.47, 23.53], [-8.13, -2.56, 23.48], [-7.09, 2.08, 22.07], [-4.63, 3.21, 21.92], [-8.79, 3.88, 21.19], [-6.38, 5.0, 21.12], [-3.92, 3.92, 19.43], [-6.47, 2.87, 19.68], [-5.8, -1.37, 18.72], [-8.18, -2.49, 18.79]], "relaxed_positions_A": [[-8.33, 2.4, 6.79], [-6.25, 1.2, 6.78], [-8.33, -0.0, 8.6], [-8.33, 2.4, 10.65], [-6.25, 1.2, 10.64], [-8.32, -0.0, 12.67], [-8.34, 2.39, 14.92], [-6.25, 1.19, 14.72], [-8.29, -0.07, 16.86], [-4.17, 2.4, 6.79], [-2.09, 1.2, 6.78], [-4.16, -0.0, 8.6], [-4.16, 2.4, 10.65], [-2.08, 1.2, 10.64], [-4.18, 0.0, 12.64], [-4.18, 2.42, 14.71], [-2.07, 1.23, 14.64], [-4.05, -0.03, 16.68], [-6.25, -1.21, 6.79], [-4.17, 4.8, 6.78], [-6.25, 3.6, 8.6], [-6.25, -1.2, 10.65], [-4.16, 4.81, 10.64], [-6.26, 3.6, 12.67], [-6.25, -1.21, 14.81], [-4.17, 4.82, 14.63], [-6.24, 3.56, 16.82], [-0.0, 2.4, 6.79], [-8.33, -2.41, 6.78], [-0.0, 7.21, 8.6], [-0.0, 2.4, 10.65], [-8.33, -2.4, 10.64], [-10.39, 3.62, 12.66], [-10.39, -1.17, 14.84], [-8.33, -2.42, 14.69], [-0.07, 0.13, 16.81], [-2.09, 6.01, 6.79], [-0.0, 4.8, 6.78], [-2.08, 3.6, 8.6], [-2.08, 6.01, 10.65], [-0.0, 4.81, 10.64], [-2.07, 3.61, 12.63], [-2.06, 6.03, 14.73], [-10.4, 1.21, 14.57], [-2.15, 3.7, 16.63], [-0.5, 0.36, 29.01], [-2.82, -0.76, 29.07], [-2.29, 2.14, 28.43], [-4.65, 1.01, 28.22], [-3.65, 5.68, 26.75], [-1.19, 6.76, 26.74], [-5.3, 0.22, 25.9], [-2.91, 1.3, 25.83], [-0.46, 0.27, 24.44], [-2.92, -0.89, 24.39], [-2.26, 2.1, 23.54], [-4.66, 1.05, 23.49], [-3.66, 5.61, 22.02], [-1.23, -0.47, 22.02], [-5.36, 0.17, 21.24], [-2.95, 1.23, 21.17], [-0.44, 0.34, 19.75], [-3.0, -0.85, 19.52], [-2.32, 1.85, 18.8], [-4.81, 1.23, 18.93], [-7.44, 0.36, 29.01], [-9.76, -0.76, 29.07], [-9.23, 2.14, 28.43], [-1.18, 4.62, 28.22], [-0.18, 2.07, 26.75], [-8.13, -0.46, 26.74], [-1.83, 3.82, 25.9], [-9.85, 1.3, 25.83], [-7.4, 0.27, 24.44], [-9.86, -0.89, 24.39], [-9.21, 2.08, 23.54], [-1.21, 4.6, 23.43], [-0.22, 2.09, 22.03], [-8.18, -0.45, 22.0], [-1.89, 3.81, 21.05], [-9.84, 1.29, 21.13], [-7.44, 0.36, 19.72], [-10.05, -0.8, 19.37], [-9.01, 2.21, 18.83], [-1.05, 4.93, 18.78], [-3.97, 3.97, 29.01], [-6.29, 2.85, 29.07], [-5.76, -1.47, 28.43], [-8.12, -2.6, 28.22], [-7.12, 2.07, 26.75], [-4.66, 3.15, 26.74], [-8.77, 3.82, 25.9], [-6.38, 4.91, 25.83], [-3.93, 3.88, 24.44], [-6.39, 2.72, 24.39], [-5.71, -1.52, 23.55], [-8.12, -2.56, 23.48], [-7.12, 2.06, 22.08], [-4.63, 3.18, 21.92], [-8.81, 3.84, 21.23], [-6.38, 4.95, 21.12], [-3.93, 3.96, 19.44], [-6.5, 2.86, 19.69], [-5.8, -1.35, 18.74], [-8.2, -2.47, 18.81]], "largest_force_eV_per_A": 0.018}, "run_times": ["structure search with the learned potential PET-MAD and D3 (105 atoms): 137 s on 16 vCPUs (Intel Xeon).", "r²SCAN+rVV10 relaxation of a slab in our DFT code, 2 runs (60 to 105 atoms): 202 to 546 s each on 16 vCPUs (Intel Xeon).", "r²SCAN+rVV10 single point of a slab in our DFT code, 2 runs (60 to 105 atoms): 221 to 537 s each on 16 vCPUs (Intel Xeon).", "r²SCAN+rVV10 relaxation of a slab in our DFT code, 3 runs (45 to 105 atoms): 294 to 1,911 s each on 16 vCPUs (AMD EPYC, Intel Xeon).", "r²SCAN+rVV10 single point of a slab in our DFT code, 3 runs (45 to 105 atoms): 271 to 2,900 s each on 16 vCPUs (Intel Xeon)."]}